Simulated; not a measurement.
{"formula": "C5H16NO5P", "space_group": "P-1", "property": "refractive index and optical absorption", "method": {"name": "r²SCAN+rVV10 by independent particles, moved to HSE06's gap, without excitons, local fields, phonons or spin–orbit coupling", "program": "dft", "known_error": "In our tests on three crystals of molecules or rare-gas atoms the refractive index was 6 to 9% too high, partly because their relaxed cells are denser than the measured ones."}, "notes": ["The onsets rest on HSE06's gap, which is too narrow in such crystals, and leave out excitons, which lower a real edge and so take back much of that error, or reverse it. In our two tests, that gap lay 0.3 and 0.4 eV above the measured edge of absorption.", "The remaining notes are on the crystal's structure and ground state.", "In a crystal of molecules, the gap in r²SCAN+rVV10 was typically 35 to 45% narrower than by G₀W₀ in our tests."], "structure": {"cell": {"a": 6.784, "b": 7.717, "c": 9.248, "alpha": 83.75, "beta": 71.42, "gamma": 74.46}, "sites": [["C", "2i", -0.0128, 0.3333, 0.1534], ["C", "2i", 0.0924, 0.2097, 0.3826], ["C", "2i", 0.1165, 0.1685, 0.0587], ["C", "2i", 0.2082, 0.5279, 0.6025], ["C", "2i", 0.2451, 0.823, 0.6421], ["H", "2i", 0.0242, 0.068, 0.0755], ["H", "2i", 0.0305, 0.2026, 0.5068], ["H", "2i", 0.0631, 0.2297, 0.8537], ["H", "2i", 0.0861, 0.4283, 0.1394], ["H", "2i", 0.0973, 0.4411, 0.6325], ["H", "2i", 0.158, 0.9552, 0.6884], ["H", "2i", 0.1548, 0.6008, 0.8814], ["H", "2i", 0.1675, 0.0761, 0.336], ["H", "2i", 0.206, 0.2943, 0.3457], ["H", "2i", 0.2625, 0.552, 0.4796], ["H", "2i", 0.3103, 0.8326, 0.5183], ["H", "2i", 0.2641, 0.1058, 0.0875], ["H", "2i", 0.3717, 0.7601, 0.6934], ["H", "2i", 0.3436, 0.4695, 0.6463], ["H", "2i", 0.4705, 0.6439, 0.9242], ["H", "2i", 0.4155, 0.1937, 0.8118], ["P", "2i", 0.3271, 0.6989, 0.1708], ["O", "2i", 0.0877, 0.7638, 0.242], ["O", "2i", 0.1757, 0.2276, 0.904], ["O", "2i", 0.3904, 0.7495, -0.0054], ["O", "2i", 0.4274, 0.8178, 0.2437], ["O", "2i", 0.4211, 0.5007, 0.1956], ["N", "2i", 0.0924, 0.7044, 0.6775]], "relaxed_in": "r²SCAN+rVV10", "starting_structure": "a measured one from the Crystallography Open Database"}, "values": {"refractive_index_at_long_wavelengths": 1.54, "electronic_permittivity": 2.37, "refractive_index_at_589_nm": 1.55, "refractive_index_at_589_nm_by_polarisation": {"at 15° from b": 1.54, "at 34° from a": 1.55, "at 44° from c": 1.56}, "birefringence_at_long_wavelengths": 0.023, "birefringence_at_589_nm": 0.023, "abbe_number": 83, "onset_of_direct_absorption_at_1_per_μm_eV": 7.77, "onset_above_band_gap_eV": 0.63, "onset_of_direct_absorption_at_10_per_μm_eV": 9.09, "direct_absorption_at_589_nm_per_μm": 0, "efficiency_of_an_ideal_solar_cell_0.5_μm_thick_by_direct_absorption_percent": 0.0}, "ground_state": {"method": "r²SCAN+rVV10", "program": "dft", "energy_above_hull_meV_per_atom": 108, "magnetic_order": "none"}, "notes_on_the_results": {"notes": ["Every transition is moved up by 1.28 eV, which makes the least direct gap 7.13 eV, as in HSE06. That is also its band gap.", "The transition across r²SCAN+rVV10's least direct gap, at Γ, is forbidden or nearly so: its Kane energy 2|p|²/m is under 0.01 eV. The first transition at that point whose mean Kane energy is 1 eV or more lies 1.58 eV higher.", "Direct absorption that is under 1 per μm, but can still matter in a thick piece, begins at the least direct gap of 7.13 eV.", "Some polarisation reaches 1 per μm at 7.67 eV, and at 8.02 eV all of them do, a spread of 0.35 eV. The first polarisation lies at 50° from b and the last at 31° from b, 73° apart.", "The remaining notes are on the crystal's structure and ground state.", "Its volume ends 7% smaller and its cell's b ends 7% shorter than in the measured structure from which it began. The calculation leaves out thermal and zero-point expansion."]}, "run_times": {"this_property": ["HSE06 single point with band energies (56 atoms, 12 k-points, bands at 6 k-points): 18 s on 16 vCPUs (AMD EPYC).", "r²SCAN+rVV10 single point with independent-particle optics (56 atoms, 48 k-points, 202 bands, k·p interpolation between the k-points): 31 s on 16 vCPUs (AMD EPYC).", "r²SCAN+rVV10 single point with independent-particle optics (56 atoms, 48 k-points, 1 k-point for the optics, 90 empty bands): 30 s on 16 vCPUs (AMD EPYC).", "Together these used 21 vCPU-minutes."]}}